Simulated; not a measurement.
{"formula": "K2BaSbF", "space_group": "P4/mmm", "property": "Bader charges", "method": {"name": "r²SCAN+rVV10, with Bader's analysis of the density", "program": "our DFT code", "known_error": "In our tests on over 100 crystals, our DFT code's and VASP's mean charges of an element differed by 0.01 e in the median, and by about 0.3 e at most, in perchlorates, where our DFT code's match a calculation with all the electrons."}, "notes": ["A Bader charge is not an oxidation state: in a salt it's usually smaller, and in an alloy it also counts how the atoms share the space.", "Our own script averages the atoms' charges, and gives any maximum of the density on a bond between two like atoms of a non-metal or metalloid to those atoms.", "The values leave out spin–orbit coupling.", "The remaining notes are on the crystal's structure and ground state.", "Without spin–orbit coupling, a narrow gap in r²SCAN+rVV10 of a compound of Sb, Te, Hg or Tl can be too wide as well as too narrow.", "With spin–orbit coupling a gap in r²SCAN+rVV10 is usually too narrow, so it needn't be nearer the real one than the gap without."], "values": {"mean_charges_e": {"K": 0.76, "Ba": 1.35, "Sb": -1.99, "F": -0.87}, "mean_basin_volumes_Å3": {"K": 21.0, "Ba": 29.6, "Sb": 62.0, "F": 15.4}}, "structure": {"cell": {"a": 5.177, "c": 5.556}, "sites": [["K", "2e", 0, 0.5, 0.5], ["Ba", "1a", 0, 0, 0], ["Sb", "1c", 0.5, 0.5, 0], ["F", "1b", 0, 0, 0.5]], "relaxed_in": "r²SCAN+rVV10", "starting_structure": "a calculated one from the Alexandria database"}, "ground_state": {"method": "r²SCAN+rVV10", "program": "our DFT code", "energy_above_hull_meV_per_atom": 0, "magnetic_order": "none"}, "run_times": {"this_property": ["Our DFT code, r²SCAN+rVV10 single point with Bader charges (5 atoms, 250 k-points): 14 s on 4 vCPUs (Intel Xeon)."]}}